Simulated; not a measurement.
{"formula": "Tl2PbCuF6", "space_group": "P-1", "property": "refractive index and optical absorption", "method": {"name": "r²SCAN by independent particles, moved to HSE06's gap, without excitons, local fields, phonons or spin–orbit coupling", "program": "dft", "known_error": "We have no test on magnets, and in our tests on 54 other crystals with direct gaps over 1.2 eV, it missed the refractive index measured below the gap by 3% on average."}, "notes": ["The onsets share the error of HSE06's gap. In our tests on 44 magnetic insulators of 3d metals, HSE06 missed the measured gap, mostly an edge of absorption, by 0.7 eV on average, and was usually too wide.", "The remaining notes are on the crystal's structure and ground state.", "r²SCAN can choose the wrong magnetic order, or give one to a crystal that really has none."], "caution": "Some of these results are doubtful; see the notes after them.", "values": {"refractive_index_at_long_wavelengths": 1.77, "electronic_permittivity": 3.13, "refractive_index_at_589_nm": 1.8, "refractive_index_at_589_nm_by_polarisation": {"nearly perpendicular to the ab plane": 1.76, "at 34° from a": 1.82, "at 34° from b": 1.82}, "birefringence_at_long_wavelengths": 0.053, "birefringence_at_589_nm": 0.062, "abbe_number": 38, "onset_of_direct_absorption_at_1_per_μm_eV": 4.17, "onset_above_band_gap_eV": 0.07, "onset_of_direct_absorption_at_10_per_μm_eV": 4.87, "direct_absorption_at_589_nm_per_μm": 0, "efficiency_of_an_ideal_solar_cell_0.5_μm_thick_by_direct_absorption_percent": 0.0}, "structure": {"cell": {"a": 6.05, "b": 6.017, "c": 6.191, "alpha": 116.08, "beta": 118.27, "gamma": 90.14}, "sites": [["Tl", "2i", 0.2597, 0.7327, 0.5023], ["Pb", "1a", 0, 0, 0], ["Cu", "1e", 0.5, 0.5, 0], ["F", "2i", 0.2212, 0.6591, 0.9782], ["F", "2i", 0.3003, 0.293, 0.5025], ["F", "2i", 0.3261, 0.222, 0.9844]], "relaxed_in": "r²SCAN", "starting_structure": "a calculated one from the Alexandria database"}, "ground_state": {"method": "r²SCAN", "program": "dft", "energy_above_hull_meV_per_atom": 47, "magnetic_order": "antiferromagnetic"}, "notes_on_the_results": {"notes": ["Every transition is moved up by 2.72 eV, which makes the least direct gap 4.13 eV, as in HSE06. The band gap in HSE06 is 4.10 eV, and without phonons nothing is absorbed between the two.", "The transition across r²SCAN's least direct gap is forbidden or nearly so: its Kane energy 2|p|²/m is under 0.01 eV. No transition at that point up to 3.0 eV higher has a mean Kane energy of 1 eV.", "Some polarisation reaches 1 per μm at 4.15 eV, but from 4.53 to 4.73 eV none does, and only at 5.16 eV do they all. The first polarisation lies at 22° from b and the last nearly perpendicular to the ab plane, 77° apart. In between, the strongest absorption falls back to 0.00 per μm, at 4.63 eV.", "Up to 11 eV, the mean ε₂, smoothed by 0.1 eV, has 5 peaks, of which the lowest in energy and the most prominent are 0.27 at 4.4 eV, 1.1 at 5.0 eV, 5.0 at 8.3 eV and 4.0 at 10.3 eV.", "The shift exceeds the gap that it corrects, so the strength of the absorption near the edge is uncertain. Where that absorption is strong, the index is uncertain too, even at long wavelengths. In a magnet one shift for all transitions is crude, and those within an ion's own shell, which colour many such crystals, are missing. If p, d or f levels of Tl and Pb form a band edge, spin–orbit coupling mixes them, which can brighten a weak or forbidden transition, though not one that parity forbids, and can shrink the spread between polarisations.", "A weaker band lies below the main absorption, and the onset at 1 per μm may be either's.", "The remaining notes are on the crystal's structure and ground state.", "Without a U, the gap in r²SCAN of a compound with moments on an open d shell can be several times too narrow."]}, "run_times": {"this_property": ["HSE06 single point with band energies (20 atoms, 24 k-points, bands at 4 k-points, spin-polarised): 61 s on 16 vCPUs (Intel Xeon).", "r²SCAN single point with independent-particle optics (20 atoms, 108 k-points, 170 bands, k·p interpolation between the k-points, spin-polarised): 2.3 min on 16 vCPUs (Intel Xeon).", "r²SCAN single point with independent-particle optics (20 atoms, 108 k-points, 1 k-point for the optics, 28 empty bands, spin-polarised): 1.9 min on 16 vCPUs (Intel Xeon).", "Together these used 84 vCPU-minutes."]}}